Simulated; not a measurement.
{"formula": "TbRhIn", "space_group": "P-62m", "property": "orbital make-up of the electronic states", "method": {"name": "r²SCAN, with Löwdin's projections of the states", "program": "our DFT code", "known_error": "In our tests on 61 crystals, our DFT code and VASP agreed within 0.05 eV on a centre and 1 point on a share nine times in ten, but another choice of orbitals often changes a share by 10 to 60% of itself, and typically moves a centre by 0.1 eV, or by 0.3 for an early metal's d and 0.7 for a metal's p."}, "notes": ["Our DFT code projects the states on free atoms' orbitals, made orthogonal by Löwdin's method, and our own script averages over energy, so counts and shares are approximate.", "A shell's centre is the mean energy of the middle 80% of its filled states, over all its element's atoms, and its marks are the means around their 10% and 90% points. Its count includes its share of the bonds, so a formally empty shell has one too.", "Energies are from the Fermi level, and states are counted down to −12 eV, or −17 for Tb 5d, In 5s and In 5p. A shell may have gaps between its marks, so its centre is a mean and needn't be a level. Weight in a distant band can pull a mark far out, and the centre too.", "Densities of states are of both spins, and are converged to about 5%, except beside narrow peaks and in dips. Those at the Fermi level are averaged over about 0.1 eV, so beside a steep edge they take in its tail.", "The rest of the states lies in shells that aren't named, such as most elements' outer s, or in no orbital, as between the atoms. Most metals' empty p shells aren't projected on, so their neighbours' counts and shares take in part of that weight.", "The d shell of Tb is wide enough to take in part of the neighbours' states, so its weight in the filled states and at the Fermi level can be too high.", "These states are calculated without spin–orbit coupling, which would split In 5p.", "The remaining notes are on the crystal's structure and ground state.", "A real form can lie above another if it is made at high pressure or temperature. DFT can also misrank two forms, as r²SCAN puts rutile above anatase, and hcp Co above bcc.", "Tb is calculated as trivalent, with its 4f electrons held in the core, so their moment and levels are left out. Its PAW file is pslibrary's, regenerated with an added f projector that was set by agreement with VASP."], "caution": "The crystal's structure or ground state is in some doubt; see the notes after the results.", "structure": {"cell": {"a": 7.483, "c": 3.921}, "sites": [["Tb", "3f", 0.4074, 0, 0], ["Rh", "1a", 0, 0, 0], ["Rh", "2d", "1/3", "2/3", 0.5], ["In", "3g", 0.7447, 0, 0.5]], "relaxed_in": "r²SCAN", "starting_structure": "a measured one from the Crystallography Open Database"}, "values": {"filled_shells": {"Tb 5d": {"electrons_per_atom": 2.0, "centre_eV": -2.35, "lower_mark_eV": -5.3, "upper_mark_eV": -0.4}, "Rh 4d": {"electrons_per_atom": 8.5, "centre_eV": -2.23, "lower_mark_eV": -3.4, "upper_mark_eV": -1.2}, "In 5s": {"electrons_per_atom": 1.1, "centre_eV": -5.98, "lower_mark_eV": -7.7, "upper_mark_eV": -2.1}, "In 5p": {"electrons_per_atom": 2.1, "centre_eV": -2.6, "lower_mark_eV": -5.3, "upper_mark_eV": -0.3}}, "states_at_the_fermi_level_per_eV_per_atom": 0.6, "mean_states_per_eV_per_atom_in_ranges_from_the_fermi_level": {"−1.5 to 0 eV": 0.62, "−0.3 to 0 eV": 0.61, "0 to 0.3 eV": 0.57, "0 to 1.5 eV": 0.52}, "shares_at_the_fermi_level_percent": {"Tb 5d": 36, "In 5p": 31, "Rh 4d": 24, "In 5s": 2, "the rest": 8}, "states_at_the_fermi_level_per_eV_per_atom_of_its_element": {"Tb 5d": 0.64, "Rh 4d": 0.43, "In 5s": 0.038, "In 5p": 0.55}}, "ground_state": {"method": "r²SCAN", "program": "our DFT code", "energy_above_hull_meV_per_atom": 6, "magnetic_order_without_4f_moments": "none"}, "notes_on_the_results": {"notes": ["Within 1.5 eV of the Fermi level the density of states, per eV and atom and averaged over about 0.1 eV, is highest (0.91) at −1.30 eV. Within 1.5 eV of the Fermi level it is lowest (0.25) at +1.45 eV.", "The remaining notes are on the crystal's structure and ground state.", "The crystal lies 6 meV per atom above another structure of this formula, one built by analogy with a form of LuRhIn, in space group Pnma."]}, "run_times": {"this_property": ["Our DFT code, r²SCAN single point with density of states (9 atoms, 324 k-points, 1,700-point k-mesh for the density of states): 27 s on 16 vCPUs (AMD EPYC)."]}}